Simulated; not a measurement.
{"formula": "CaB2O4", "space_group": "Cc", "property": "relaxed structure and formation energy", "method": {"name": "r²SCAN", "program": "dft", "known_error": "On oxides and halides in our tests, it missed measured formation enthalpies by 0.07 eV per atom and volumes by 1% on average. Its competing phases and elements may have used any of our builds. Put on one zero, their energies agreed within 0.13 meV per atom in nine of ten, but about one magnetic run in fifty ended in another state."}, "notes": ["A learned potential took the relaxation's first steps, and DFT finished it. No distortion of lower symmetry was looked for, except any that an order of spins or orbitals brings, so the crystal may be unstable against one.", "The hull is built from a list of measured and predicted phases of these elements, in the same method. Most of those were relaxed by a learned potential and then loosely by DFT, which in a few left the potential's cell as it was.", "A label such as B1 counts that element's sites, in the structure's order.", "The formation energy is relative to fcc Ca, α-rhombohedral B and O₂ molecules.", "The gap in r²SCAN is typically 20 to 30% too narrow, by our tests."], "structure": {"cell": {"a": 5.143, "b": 11.833, "c": 4.766, "beta": 106.95}, "sites": [["Ca", "4a", 0, 0.1532, 0], ["B", "4a", 0.0752, 0.4795, 0.9077], ["B", "4a", 0.2886, 0.1348, 0.5936], ["O", "4a", 0.086, 0.209, 0.5276], ["O", "4a", 0.2381, 0.4904, 0.7063], ["O", "4a", 0.3321, 0.0576, 0.8182], ["O", "4a", 0.4611, 0.1344, 0.4152]], "relaxed_in": "r²SCAN", "before_relaxation": {"source": "a calculated one from the Open Quantum Materials Database", "space_group": "Cc", "cell": {"a": 5.063, "b": 11.845, "c": 4.784, "beta": 107.05}, "sites": [["Ca", "4a", 0, 0.1546, 0], ["B", "4a", 0.0758, 0.48, 0.9023], ["B", "4a", 0.2852, 0.1358, 0.5895], ["O", "4a", 0.0825, 0.2122, 0.5267], ["O", "4a", 0.2434, 0.491, 0.7023], ["O", "4a", 0.3307, 0.0591, 0.8154], ["O", "4a", 0.4565, 0.1338, 0.406]]}}, "values": {"formation_energy_eV_per_atom": -2.84, "energy_above_hull_meV_per_atom": 94, "cohesive_energy_eV_per_atom": 6.53, "band_gap_eV": 6.66, "gap_is_direct": false, "least_direct_gap_eV": 6.77, "density_g_per_cm3": 3.01, "volume_Å3_per_atom": 9.91, "magnetic_order": "none", "dimensions_of_bonding": 3, "is_polar": true, "nearest_neighbours_Å": {"B–O": 1.33, "Ca–O": 2.41}, "neighbours": {"Ca": "8 O at 2.41 to 2.72 Å [1 more O at 3.15 Å]", "B1": "4 O (1 at 1.45, 2 at 1.47 and 1 at 1.51 Å)", "B2": "3 O (1 at 1.33, 1 at 1.37 and 1 at 1.40 Å)", "O1": "1 B at 1.33 Å and 3 Ca (2 at 2.51 and 1 at 2.72 Å)", "O2 and O4": "2 B at 1.40 to 1.47 Å (110 to 113° apart) and 2 Ca at 2.53 to 2.62 Å", "O3": "2 B at 1.37 and 1.51 Å (124° apart) and 1 Ca at 2.41 Å"}, "shortest_distances_of_other_pairs_Å": {"Ca–B": 2.77, "Ca–Ca": 3.74}, "lowest_mixture_of_other_formulas": [{"formula": "Ca2B6O11", "space_group": "P2_1/c", "share_of_atoms": 0.679, "formation_energy_eV_per_atom": -2.857, "structure_is_from": "the Materials Project"}, {"formula": "Ca2B2O5", "space_group": "P2_12_12_1", "share_of_atoms": 0.321, "formation_energy_eV_per_atom": -3.066, "structure_is_from": "the Materials Project"}], "energy_above_that_mixture_meV_per_atom": 84}, "measured": ["Measured on CaB2O4 (calciborite, Pccn): density 2.88 g/cm³ (measured specific gravity).", "Measured on CaB2O4 (calciborite, Pccn): density 2.88 g/cm³.", "Measured on CaB2O4 (calciborite, Pccn): density 2.885 g/cm³ (X-ray density).", "Measured on CaB2O4 (orthorhombic): formation enthalpy -2077 kJ/mol (298 K).", "Measured on Ca(BO2)2 (Pbcn): formation enthalpy -2030.9 kJ/mol (single crystal, 298 K).", "Measured on Ca(BO2)2 (orthorhombic, Pbcn): formation enthalpy -2031 kJ/mol.", "Measured on CaB2O4 (Pccn): volume 10.35 Å³/atom (diffraction)."], "notes_on_the_results": {"notes": ["Through its 8 O, Ca shares edges with 2 Ca and 4 B, and corners with 6 Ca and 5 B. Through its 4 O, B1 shares an edge with 1 Ca, and corners with 5 Ca and 4 B (B–O–B 110 to 124°). Through its 3 O, B2 shares edges with 3 Ca, and corners with 2 B (B–O–B 110 to 124°).", "The crystal lies 94 meV per atom above another structure of this formula, a measured one (COD 9009534) in space group Pccn. That structure has a formation energy of −2.935 eV per atom and 10.3 Å³ per atom, and is listed with 56 atoms in its primitive cell. On its own mesh of k-points, that structure's gap is 6.7 eV in r²SCAN.", "No moments survive from a start with parallel spins.", "The band gap is indirect, from the zone-boundary point k = (0, 1, 0) to a point near k = (0.52, 0.02, −0.52). The least direct gap lies at Γ. Here k is in the reciprocal axes of the conventional cell."]}, "run_times": {"relaxation_and_ground_state": ["The learned potential PET-MAD, first guess at the structure, which DFT may not use (14 atoms): 13 s on 4 vCPUs (Intel Xeon).", "r²SCAN single point (14 atoms, 64 k-points, spin-polarised): 16 s on 4 vCPUs (Intel Xeon).", "r²SCAN single point (14 atoms, 320 k-points): 4 s on 16 vCPUs (AMD EPYC).", "r²SCAN relaxation (14 atoms, 64 k-points, 6 steps): 15 s on 4 vCPUs (Intel Xeon).", "r²SCAN single point with band energies (14 atoms, 64 k-points, bands at 145 k-points): 19 s on 16 vCPUs (Intel Xeon).", "r²SCAN single point with band energies, 2 runs (14 atoms, 64 k-points): 9 s (bands at 15 k-points) and 12 s (bands at 26 k-points) on 4 vCPUs (Intel Xeon).", "Together these used 10 vCPU-minutes."]}}